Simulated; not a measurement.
{"material": "amorphous Ga₅₁In₃₀Al₁₁Sn₈ oxide", "family": "amorphous oxide semiconductors", "design": {"base": "Ga", "second": "Sn", "second_percent": 8, "third": "Al", "third_percent": 11, "fourth": "In", "fourth_percent": 30}, "nominal_atomic_percent": {"Al": 4.33, "Ga": 20.08, "In": 11.81, "O": 60.63, "Sn": 3.15}, "method": "One cell of this glass, which learned potentials quenched from the melt and DFT then relaxed. One cell's values scatter about the glass's. Springs kept the hot anions from pairing. So fast a quench leaves more disorder than a real glass has, and the composition may really crystallise or unmix. VASP then calculated the cells in r²SCAN+rVV10 at one k-point, without spin. A cell counts as relaxed if no force is over 0.15 eV/Å. A learned potential proposes how the ions follow a strain or a field, and directions in which it slides are pinned. That can leave one cell's modulus a fifth too high. The moduli are Voigt's averages, an upper bound. Neighbours are counted within 1.32 times the cation's usual distance to its three nearest anions, and their means are over the cations. The mean bond length averages each kind of bond's median. The formation energy is from the elements' crystals and molecules, whose runs had their own cutoff and k-meshes, with no correction. The electrons' responses are plain r²SCAN's. The spectrum is of independent electrons on a finer mesh, with the empty bands raised by HSE06's shift. Tauc's line is fitted where α is 30,000 to 200,000 per cm, and no gap is given where it ends well below the cells' lowest transitions. The index is at 633 nm, from ε∞ in a finite field, with that spectrum's dispersion.", "check_against_measurements": {"summary": "Against measurements on dense films and bulk glasses of oxides and oxynitrides, this method's mean error, and its root-mean-square error in a change, were: density 1% low and 5% (45 cases); Young's modulus 18% low and 21% (29 cases); index 1% high and 3% (34 cases); dielectric constant κ 3% low and 37% (76 cases); Tauc gap 13% low and 23% (31 cases, and 1 with no value). Over amorphous materials of all sorts, they were 1% high and 2% for 50 bond lengths, and 1% high and 13% for 53 coordination numbers. No formation energy or thermal conductivity was compared.", "properties": {"density": {"bar": "met", "least_change_taken_as_resolved": "12%"}, "Young's modulus": {"bar": "missed, with an error in a change of 21% (23% among films), against a bar of 11% and 64% for predicting no change", "least_change_taken_as_resolved": "26%"}, "refractive index": {"bar": "missed, with an error in a change of 4.1% among films, against a bar of 3.5% and 19% for predicting no change", "least_change_taken_as_resolved": "7%"}, "dielectric constant κ": {"bar": "missed, with an error in a change of 37% (45% among films), against a bar of 15% and 90% for predicting no change", "least_change_taken_as_resolved": "57%"}, "mean bond length": {"bar": "missed, with an error in a change of 2.7% among films, against a bar of 2% and 22% for predicting no change", "least_change_taken_as_resolved": "4%"}, "mean coordination number": {"bar": "missed, with an error in a change of 13% (15% among films), against a bar of 10% and 69% for predicting no change", "least_change_taken_as_resolved": "17%"}}}, "atoms_in_the_cell": {"Al": 4, "Ga": 20, "In": 12, "O": 60, "Sn": 3}, "density_g_per_cm3": 5.687, "youngs_modulus_gpa": 118.333, "mean_coordination": 5.077, "mean_bond_length_angstrom": 1.987, "formation_energy_ev_per_atom": -2.035, "static_dielectric_constant": 13.104, "refractive_index": 1.949, "bulk_modulus_gpa": 104.069, "shear_modulus_gpa": 45.148, "electronic_dielectric_constant": 3.658, "hse06_gap_between_levels_at_gamma_ev": 3.053, "failures": [], "structure_from_the_learned_potential": {"cubic_cell_side_angstrom": 10.728, "positions_angstrom": {"Al": [[0.303, 2.829, 2.201], [4.854, 7.579, 6.63], [7.385, 9.737, 5.497], [5.868, 1.884, 4.338]], "Ga": [[8.734, 7.06, 4.18], [2.348, 4.845, 7.949], [6.24, 9.392, 8.075], [6.986, 10.612, 0.088], [1.512, 0.41, 7.883], [0.429, 6.043, 5.748], [2.348, 6.817, 0.269], [7.164, 5.609, 0.702], [0.508, 5.846, 2.558], [10.282, 1.088, 5.487], [0.191, 8.528, 9.221], [9.547, 3.827, 7.397], [2.296, 8.091, 7.448], [6.251, 5.076, 3.43], [4.966, 6.644, 9.234], [3.253, 4.161, 2.179], [4.495, 1.606, 1.328], [7.173, 4.353, 8.796], [7.461, 2.527, 1.63], [10.658, 8.413, 1.573]], "In": [[8.434, 7.224, 7.473], [1.876, 2.792, 10.152], [3.703, 9.405, 10.038], [8.015, 1.219, 7.96], [4.248, 10.08, 4.91], [6.284, 8.58, 2.639], [3.359, 6.877, 3.898], [2.578, 2.29, 4.828], [10.155, 0.687, 0.009], [4.457, 1.798, 7.809], [9.008, 3.647, 4.345], [8.85, 0.35, 3.062]], "O": [[4.142, 5.785, 7.755], [5.864, 9.48, 9.935], [1.549, 6.403, 7.154], [2.015, 5.364, 9.791], [6.019, 3.63, 4.84], [1.954, 8.172, 9.616], [9.003, 10.55, 5.078], [8.388, 0.231, 9.725], [6.236, 1.532, 0.606], [1.93, 3.209, 3.072], [10.191, 4.347, 2.753], [5.827, 3.46, 7.697], [9.161, 1.859, 1.424], [8.134, 5.148, 7.412], [0.592, 1.302, 9.174], [4.664, 2.042, 3.06], [0.296, 4.191, 8.415], [7.572, 2.147, 3.49], [6.051, 5.303, 9.952], [2.551, 0.237, 3.99], [7.886, 5.418, 4.238], [9.976, 7.031, 8.855], [0.338, 6.673, 0.697], [5.213, 6.352, 5.373], [1.362, 6.309, 4.199], [8.582, 5.191, 10.397], [10.591, 10.048, 2.52], [4.061, 8.318, 8.143], [4.38, 1.472, 5.682], [3.217, 0.245, 8.573], [9.076, 2.197, 6.424], [3.243, 8.196, 5.761], [8.436, 3.007, 8.874], [10.365, 1.928, 3.82], [4.378, 8.638, 3.308], [7.51, 9.974, 1.741], [6.103, 0.553, 7.914], [9.678, 7.179, 5.768], [3.589, 3.086, 0.695], [4.166, 7.348, 0.019], [1.212, 1.222, 6.238], [6.767, 4.16, 1.805], [7.98, 9.404, 7.243], [2.93, 3.09, 8.425], [1.852, 8.545, 1.682], [5.688, 9.126, 6.204], [0.403, 3.684, 0.525], [1.102, 1.351, 1.261], [3.606, 0.006, 0.988], [10.256, 9.321, 10.705], [3.018, 4.076, 5.972], [6.321, 7.388, 8.01], [2.352, 5.789, 1.889], [6.321, 0.133, 4.5], [10.385, 4.369, 5.771], [4.424, 5.154, 3.199], [6.685, 6.665, 2.092], [0.872, 9.372, 7.636], [7.527, 8.409, 4.314], [9.876, 7.222, 2.781]], "Sn": [[4.94, 4.558, 6.246], [1.908, 10.467, 2.21], [10.555, 5.283, 10.048]]}}, "structure_relaxed_by_dft": {"cubic_cell_side_angstrom": 10.701, "positions_angstrom": {"Al": [[0.298, 2.801, 2.203], [4.863, 7.514, 6.567], [7.365, 9.71, 5.473], [5.842, 1.885, 4.324]], "Ga": [[8.693, 7.048, 4.165], [2.329, 4.81, 7.863], [6.182, 9.358, 8.059], [6.982, 10.602, 0.062], [1.532, 0.434, 7.885], [0.405, 6.034, 5.708], [2.359, 6.719, 0.212], [7.106, 5.572, 0.739], [0.437, 5.785, 2.495], [10.284, 1.055, 5.457], [0.219, 8.5, 9.211], [9.519, 3.782, 7.358], [2.308, 8.074, 7.338], [6.188, 5.167, 3.515], [4.968, 6.594, 9.208], [3.288, 4.143, 2.244], [4.473, 1.598, 1.317], [7.181, 4.293, 8.808], [7.431, 2.555, 1.639], [10.644, 8.381, 1.612]], "In": [[8.395, 7.199, 7.453], [1.906, 2.832, 10.134], [3.698, 9.365, 10.013], [8.049, 1.12, 7.896], [4.245, 10.06, 4.911], [6.28, 8.602, 2.583], [3.138, 7.071, 3.563], [2.566, 2.299, 4.837], [10.133, 0.742, 10.688], [4.473, 1.798, 7.811], [8.954, 3.612, 4.339], [8.826, 0.344, 3.052]], "O": [[4.12, 5.822, 7.694], [5.841, 9.435, 9.948], [1.512, 6.403, 7.129], [2.023, 5.298, 9.727], [5.99, 3.609, 4.827], [1.973, 8.136, 9.642], [8.989, 10.5, 5.07], [8.411, 0.16, 9.679], [6.217, 1.536, 0.6], [1.912, 3.215, 3.088], [10.105, 4.293, 2.722], [5.815, 3.46, 7.701], [9.13, 1.866, 1.418], [8.133, 5.123, 7.427], [0.59, 1.358, 9.134], [4.614, 2.06, 3.061], [0.297, 4.19, 8.363], [7.545, 2.124, 3.488], [6.019, 5.243, 9.942], [2.526, 0.237, 4.028], [7.888, 5.396, 4.236], [9.906, 7.033, 8.877], [0.349, 6.657, 0.664], [5.47, 6.292, 5.425], [1.269, 6.326, 4.125], [8.533, 5.103, 10.403], [10.582, 9.993, 2.593], [4.046, 8.339, 8.065], [4.371, 1.472, 5.683], [3.225, 0.263, 8.602], [9.047, 2.173, 6.364], [3.264, 8.104, 5.651], [8.436, 2.922, 8.834], [10.353, 1.901, 3.797], [4.386, 8.723, 3.244], [7.544, 9.958, 1.706], [6.096, 0.552, 7.95], [9.64, 7.197, 5.758], [3.601, 3.111, 0.706], [4.17, 7.299, 0.024], [1.225, 1.245, 6.242], [6.67, 4.16, 1.866], [7.954, 9.415, 7.226], [2.936, 3.068, 8.392], [1.892, 8.442, 1.919], [5.684, 9.087, 6.172], [0.394, 3.671, 0.521], [1.101, 1.346, 1.278], [3.559, 10.7, 0.992], [10.395, 9.362, 0.025], [3.001, 4.088, 5.977], [6.315, 7.378, 8.028], [2.323, 5.73, 1.844], [6.305, 0.145, 4.493], [10.363, 4.346, 5.732], [4.346, 5.262, 3.276], [6.649, 6.672, 2.109], [0.902, 9.357, 7.621], [7.505, 8.417, 4.266], [9.756, 7.166, 2.696]], "Sn": [[4.947, 4.552, 6.24], [1.891, 10.44, 2.248], [10.496, 5.251, 10.005]]}}, "run_times": ["melt and quench on the learned potential PET-MAD-S 1.6 (with VASP's single points, to correct its pressure), 6 runs (99 to 102 atoms): 2,044 to 3,855 s each on 16 vCPUs (AMD EPYC, Intel Xeon).", "r²SCAN+rVV10 relaxation in VASP, 6 runs (99 to 102 atoms): 1,061 to 5,676 s each on 16 vCPUs (AMD EPYC, Intel Xeon).", "r²SCAN response to a field in VASP, 4 runs (99 atoms): 1,681 to 3,403 s each on 16 vCPUs (AMD EPYC, Intel Xeon).", "r²SCAN+rVV10 force constants in VASP, 4 runs (99 atoms): 1,779 to 2,242 s each on 16 vCPUs (AMD EPYC).", "r²SCAN+rVV10 elastic constants in VASP, 6 runs (99 to 102 atoms): 1,831 to 3,496 s each on 16 vCPUs (AMD EPYC, Intel Xeon).", "HSE06 levels in VASP, 4 runs (99 atoms): 189 to 311 s each on 16 vCPUs (Intel Xeon).", "r²SCAN optical spectrum in VASP, 4 runs (99 atoms): 1,258 to 2,095 s each on 16 vCPUs (AMD EPYC, Intel Xeon)."]}